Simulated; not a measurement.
{"formula": "Cr2N", "space_group": "P2/c", "property": "relaxed structure and formation energy", "method": {"name": "r²SCAN", "program": "dft", "known_error": "On magnetic metals in our tests, it missed measured formation enthalpies by 0.08 eV per atom and volumes by 2% on average. Its competing phases and elements may have used any of our builds. Put on one zero, their energies agreed within 0.13 meV per atom in nine of ten, but about one magnetic run in fifty ended in another state."}, "notes": ["A learned potential took the relaxation's first steps, and DFT finished it. No distortion of lower symmetry was looked for, except any that an order of spins or orbitals brings, so the crystal may be unstable against one.", "The hull is built from a list of measured and predicted phases of these elements, in the same method. Most of those were relaxed by a learned potential and then loosely by DFT, which in a few left the potential's cell as it was.", "In our tests the cohesive energies of 22 transition metals missed by 0.4 eV per atom on average, and a compound carries its elements' errors in proportion.", "The states at the Fermi level are averaged over about 0.1 eV.", "The formation energy is relative to antiferromagnetic bcc Cr and N₂ molecules.", "A non-collinear magnetic order, of which none was calculated, may be lower.", "r²SCAN can give a metal moments that are too large, or that the real one lacks, and can choose the wrong order.", "r²SCAN puts the magnetic metals Cr, Fe and Co too low in energy beside many of their compounds, so this crystal's energy above the hull may be too high."], "caution": "Some of these results are doubtful; see the notes after them.", "structure": {"cell": {"a": 4.591, "b": 2.857, "c": 4.899, "beta": 90.82}, "sites": [["Cr", "4g", 0.2554, 0.2347, 0.0804], ["N", "2e", 0, 0.7428, 0.25]], "relaxed_in": "r²SCAN", "before_relaxation": {"source": "a calculated one from the Alexandria database", "space_group": "R-3m", "cell": {"a": 2.699, "c": 13.493}, "sites": [["Cr", "6c", 0, 0, 0.2438], ["N", "3a", 0, 0, 0]]}}, "values": {"formation_energy_eV_per_atom": -0.448, "energy_above_hull_meV_per_atom": 127, "cohesive_energy_eV_per_atom": 4.37, "band_gap_eV": 0.0, "states_at_fermi_level_per_eV_per_atom": 0.1, "unenhanced_sommerfeld_coefficient_mJ_per_K2_per_mol_of_atoms": 0.23, "density_g_per_cm3": 6.1, "volume_Å3_per_atom": 10.71, "magnetic_order": "antiferromagnetic", "kind_of_order_is_decided_in_this_method": true, "net_moment_μB_per_formula_unit": 0.0, "dimensions_of_bonding": 3, "is_polar": false, "nearest_neighbours_Å": {"Cr–N": 1.99}, "neighbours": {"Cr": "3 N (1 at 1.99, 1 at 2.02 and 1 at 2.05 Å) and 12 Cr at 2.74 to 2.89 Å", "N": "6 Cr (2 at 1.99, 2 at 2.02 and 2 at 2.05 Å) [NCr₆ octahedron]"}, "lowest_mixture_of_other_formulas": [{"formula": "CrN", "space_group": "Fm-3m", "share_of_atoms": 0.667, "formation_energy_eV_per_atom": -0.862, "structure_is_from": "the Materials Project"}, {"formula": "Cr", "share_of_atoms": 0.333}], "energy_above_that_mixture_meV_per_atom": 127}, "measured": ["Measured on Cr2N (P-31m): band gap 0 eV (metallic, no gap).", "Measured on Cr2N (hexagonal, P-31m): cohesive energy 4.78 eV per atom (atomization enthalpy at 298 K, thermochemical cycle).", "Measured on Cr2N (P-31m): density 6.51 g/cm³ (X-ray density).", "Measured on Cr2N (hexagonal, P-31m): density 6.51 g/cm³ (theoretical density).", "Measured on Cr2N (hexagonal, P-31m): density 6.51 g/cm³ (theoretical).", "Measured on Cr2N (P-31m): formation enthalpy -114.7 kJ/mol (298 K).", "Measured on Cr2N (P-31m): formation enthalpy -30 kcal/mol (298.15 K).", "Measured on Cr2N (hexagonal, P-31m): formation enthalpy -125.5 kJ/mol (298 K).", "Measured on Cr2N (P-31m): volume 9.97 Å³/atom (diffraction)."], "notes_on_the_results": {"notes": ["The crystal's relaxation began in space group R-3m with 3 atoms in the primitive cell, and didn't keep that symmetry.", "Through its 3 N, Cr shares edges with 3 Cr, and corners with 9 Cr (Cr–N–Cr 88 to 179°).", "Another structure of this formula, one built by analogy with a form of Mn₂N, in space group Pbcn, is level with the crystal, and its volume is about 2% smaller.", "Another structure of this formula, a measured one (COD 4311894) in space group P-31m, lies 11 meV per atom above the crystal.", "It has no gap, as the valence and conduction bands overlap, by at least 0.30 eV.", "Its bands, in r²SCAN, touch or overlap only slightly, and that functional can close a real gap."]}, "run_times": {"relaxation_and_ground_state": ["The learned potential PET-OMat, first guess at the structure, which DFT may not use (3 atoms): 8 s on 4 vCPUs (AMD EPYC).", "r²SCAN single point, 31 runs: from 4 s (3 atoms, 1,728 k-points, light settings) to 16 s (6 atoms, 864 k-points, spin-polarised, light settings) on 4 vCPUs (AMD EPYC), summing to 4.7 min.", "r²SCAN single point, 15 runs: from 6 s (6 atoms, 1,024 k-points, spin-polarised, light settings) to 39 s (12 atoms, 2,000 k-points, spin-polarised) on 16 vCPUs (AMD EPYC), summing to 3.1 min.", "r²SCAN relaxation, 7 runs (3 atoms): from 8 s (1,323 k-points, spin-polarised, 2 steps) to 24 s (1,323 k-points, spin-polarised, 9 steps) on 4 vCPUs (AMD EPYC), summing to 1.9 min.", "r²SCAN relaxation, 20 runs: from 7 s (6 atoms, 675 k-points, spin-polarised, 2 steps) to 52 s (6 atoms, 4,000 k-points, spin-polarised, 11 steps) on 16 vCPUs (AMD EPYC), summing to 5.7 min.", "r²SCAN single point with band energies, 3 runs (12 atoms, 2,000 k-points, spin-polarised): from 50 s (bands at 22 k-points) to 64 s (bands at 472 k-points) on 16 vCPUs (AMD EPYC), summing to 3.0 min.", "Together these used 3.6 vCPU-hours."]}}